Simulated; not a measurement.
{"formula": "La3ZrPd12", "space_group": "P4/mmm", "property": "orbital make-up of the electronic states", "method": {"name": "r²SCAN, with Löwdin's projections of the states", "program": "our DFT code", "known_error": "In our tests on 61 crystals, our DFT code and VASP agreed within 0.05 eV on a centre and 1 point on a share nine times in ten, but another choice of orbitals often changes a share by 10 to 60% of itself, and typically moves a centre by 0.1 eV, or by 0.3 for an early metal's d and 0.7 for a metal's p."}, "notes": ["Our DFT code projects the states on free atoms' orbitals, made orthogonal by Löwdin's method, and our own script averages over energy, so counts and shares are approximate.", "A shell's centre is the mean energy of the middle 80% of its filled states, over all its element's atoms, and its marks are the means around their 10% and 90% points. Its count includes its share of the bonds, so a formally empty shell has one too.", "Energies are from the Fermi level, and states are counted down to −12 eV, or −17 for La 5d and Zr 4d. A shell may have gaps between its marks, so its centre is a mean and needn't be a level. Weight in a distant band can pull a mark far out, and the centre too.", "Densities of states are of both spins, and are converged to about 5%, except beside narrow peaks and in dips. Those at the Fermi level are averaged over about 0.1 eV, so beside a steep edge they take in its tail.", "The d shell of La is wide enough to take in part of the neighbours' states, so its weight in the filled states and at the Fermi level can be too high.", "The f shell of La is empty in the free atom, so its count is mixed in from other states, and its weight in the filled states and at the Fermi level depends much on the projection."], "caution": "Some of these results are doubtful; see the notes after them.", "structure": {"cell": {"a": 4.148, "c": 16.617}, "sites": [["La", "1a", 0, 0, 0], ["La", "2g", 0, 0, 0.2544], ["Zr", "1b", 0, 0, 0.5], ["Pd", "1c", 0.5, 0.5, 0], ["Pd", "1d", 0.5, 0.5, 0.5], ["Pd", "2h", 0.5, 0.5, 0.2577], ["Pd", "4i", 0, 0.5, 0.1284], ["Pd", "4i", 0, 0.5, 0.3866]], "relaxed_in": "r²SCAN", "starting_structure": "a calculated one from the Alexandria database"}, "values": {"filled_shells": {"La 5d": {"electrons_per_atom": 2.2, "centre_eV": -3.04, "lower_mark_eV": -4.6, "upper_mark_eV": -0.7}, "La 4f": {"electrons_per_atom": 0.3, "centre_eV": -2.57, "lower_mark_eV": -4.0, "upper_mark_eV": -1.0}, "Zr 4d": {"electrons_per_atom": 2.7, "centre_eV": -3.25, "lower_mark_eV": -4.9, "upper_mark_eV": -0.7}, "Pd 4d": {"electrons_per_atom": 9.3, "centre_eV": -2.91, "lower_mark_eV": -4.4, "upper_mark_eV": -1.4}}, "states_at_the_fermi_level_per_eV_per_atom": 0.21, "mean_states_per_eV_per_atom_in_ranges_from_the_fermi_level": {"−1.5 to 0 eV": 0.66, "−0.3 to 0 eV": 0.24, "0 to 0.3 eV": 0.19, "0 to 1.5 eV": 0.2}, "shares_at_the_fermi_level_percent": {"La 5d": 26, "Pd 4d": 15, "Zr 4d": 11, "La 4f": 3, "the rest": 45}, "states_at_the_fermi_level_per_eV_per_atom_of_its_element": {"La 5d": 0.3, "La 4f": 0.029, "Zr 4d": 0.38, "Pd 4d": 0.042}}, "ground_state": {"method": "r²SCAN", "program": "our DFT code", "energy_above_hull_meV_per_atom": 5, "magnetic_order": "none"}, "notes_on_the_results": {"notes": ["Within 1.5 eV of the Fermi level the density of states, per eV and atom and averaged over about 0.1 eV, is highest (1.29) at −1.00 eV. Within 1.5 eV of the Fermi level it is lowest (0.10) at +0.85 eV.", "The rest of the states lies in shells that aren't named, such as most elements' outer s, or in no orbital, as between the atoms. At the Fermi level it is so large that the named shells are a poor description. Most metals' empty p shells aren't projected on, so their neighbours' counts and shares take in part of that weight."]}, "run_times": {"this_property": ["Our DFT code, r²SCAN single point with density of states (16 atoms, 243 k-points, 1,024-point k-mesh for the density of states): 50 s on 16 vCPUs (AMD EPYC)."]}}